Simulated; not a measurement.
{"formula": "Ca2Rh2Al3", "space_group": "C2/m", "property": "plasma frequency and Fermi velocity", "method": {"name": "r²SCAN", "program": "The DFT code and BoltzTraP2 26.3.1", "known_error": "In our tests on 28 metals, its plasma frequencies missed the measured ones by 13% in the median and were mostly too high, most of all in the magnets Fe and FeSn, at 1.7 and 2.6 times the measured."}, "notes": ["BoltzTraP2 interpolated the bands from 3032 irreducible k-points. The sums over the Fermi surface are at 300 K, without spin–orbit coupling. The plasma frequency is Drude's, unscreened. All electrons are taken to have one mean free path λ, which isn't calculated. Correlations that make electrons heavier are left out."], "structure": {"cell": {"a": 10.71, "b": 3.992, "c": 7.309, "beta": 117.28}, "sites": [["Ca", "4i", 0.3597, 0, 0.2292], ["Rh", "4i", 0.3726, 0, 0.7904], ["Al", "2a", 0, 0, 0], ["Al", "4i", 0.1524, 0, 0.4373]], "relaxed_in": "r²SCAN", "starting_structure": "a calculated one from the Open Quantum Materials Database"}, "values": {"plasma_frequency_eV": 3.91, "rms_fermi_velocity_1e5_m_per_s": 5.32, "resistivity_times_mean_free_path_1e-16_ohm_m2": 18.0, "lowest_plasma_frequency_eV": 2.89, "highest_plasma_frequency_eV": 4.9, "resistivity_times_mean_free_path_along_best_axis_1e-16_ohm_m2": 12.6, "resistivity_times_mean_free_path_along_worst_axis_1e-16_ohm_m2": 29.4}, "ground_state": {"method": "r²SCAN", "program": "dft", "energy_above_hull_meV_per_atom": 16, "magnetic_order": "none"}, "notes_on_the_results": {"notes": ["The plasma frequency is 4.90 eV along b, 3.67 at 23° from the normal to the ab plane and 2.89 at 2° from [10−1], with a root mean square of 3.91. On their own k-mesh, these sums have 0.41 states per eV and atom at the Fermi level.", "The resistivity times λ is 12.6 × 10⁻¹⁶ Ω m² along b, 18.7 at 24° from the normal to the ab plane and 29.4 along [10−1], with a harmonic mean of 18.0."]}, "run_times": {"this_property": ["r²SCAN single point with band energies, 8 runs (7 atoms, 360 k-points): from 11 s (bands at 144 k-points) to 32 s (bands at 1,516 k-points) on 16 vCPUs (AMD EPYC), summing to 2.5 min.", "BoltzTraP2, band interpolation and Boltzmann transport, 4 runs (7 atoms, 5 bands): from 8 s (144 irreducible k-points) to 82 s (3,032 irreducible k-points) on 4 vCPUs (AMD EPYC), summing to 1.8 min.", "Together these used 47 vCPU-minutes."]}}